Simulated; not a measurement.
{"formula": "Co2Rh3Pt3", "space_group": "Pmmm", "property": "magnetic ground state among collinear orders", "method": {"name": "r²SCAN", "program": "dft", "known_error": "On metals of V to Ni other than oxides and halides in our tests, it told rightly whether a magnet has a net moment or is an antiferromagnet in 82 of 96, made strong magnets' net moments 14% too large on average, and gave moments to 13 of 22 that have no magnetic order. Its competing phases and elements may have used any of our builds. Put on one zero, their energies agreed within 0.13 meV per atom in nine of ten, but about one magnetic run in fifty ended in another state."}, "notes": ["The moments are spins alone, and a site's is that within a sphere whose radius is about 0.4 of its atom's shortest bond.", "A label such as Rh1 counts that element's sites, in the structure's order.", "The values with spin–orbit coupling rest on a further run, with no atom moved and the spins started along c. All the others leave it out.", "Moments that are too large can reverse the polarisation's sign, as they do in iron.", "r²SCAN puts the magnetic metals Cr, Fe and Co too low in energy beside many of their compounds, so one that has been made can seem unstable, most of all where that element is among its competing phases.", "In our tests r²SCAN made most magnetic metals' net moments too large, a few by over half. A weak moment can be several times too large, and even a large one may not be real."], "caution": "Some of these results are doubtful; see the notes after them.", "structure": {"cell": {"a": 3.84, "b": 3.852, "c": 7.503}, "sites": [["Co", "2q", 0, 0, 0.2453], ["Rh", "1b", 0.5, 0, 0], ["Rh", "1d", 0.5, 0, 0.5], ["Rh", "1e", 0, 0.5, 0], ["Pt", "1g", 0, 0.5, 0.5], ["Pt", "2t", 0.5, 0.5, 0.2478]], "relaxed_in": "r²SCAN", "starting_structure": "a calculated one from the Alexandria database"}, "values": {"magnetic_order": "ferromagnetic", "kind_of_order_is_decided_in_this_method": true, "net_moment_μB_per_formula_unit": 6.62, "magnetisation_T": 0.7, "site_moments_μB": {"Co": 2.28, "Rh1": 0.63, "Rh2": 0.52, "Rh3": 0.62, "Pt1": 0.23, "Pt2": 0.19}, "spin_polarisation_at_fermi_level_percent": -19, "with_spin_orbit": {"sizes_of_spin_moments_μB": {"Co": 2.27, "Rh": 0.58, "Pt": 0.2}, "net_spin_moment_μB_per_formula_unit": 6.56}, "without_it_on_the_same_k_points": {"sizes_of_spin_moments_μB": {"Co": 2.28, "Rh": 0.59, "Pt": 0.21}, "net_spin_moment_μB_per_formula_unit": 6.63}, "list_of_orders": [{"order": "parallel spins", "energy_meV_per_magnetic_atom": 0}, {"order": "spins opposed in none of the Co–Co pairs at 3.69 Å and 1/5 at 3.84 Å", "energy_meV_per_magnetic_atom": 53}, {"order": "spins opposed in all of the Co–Co pairs at 3.69 Å and 3/5 at 3.84 Å", "energy_meV_per_magnetic_atom": 68}, {"order": "spins opposed in none of the Co–Co pairs at 3.69 Å and 2/5 at 3.84 Å", "energy_meV_per_magnetic_atom": 70}]}, "ground_state": {"method": "r²SCAN", "program": "dft", "energy_above_hull_meV_per_atom": 11}, "notes_on_the_results": {"notes": ["By their coarse meshes of k-points, the list's energies can be several meV off.", "The polarisation is averaged over about 0.1 eV, and is negative since it favours the minority spin.", "This is the lowest state found from 18 collinear starts. The list's distances and energies, per Co, are from rougher runs with fewer k-points, on the structure relaxed from parallel spins. With the two compared states relaxed and with the full k-points, the best other state of short period (spins opposed in all of the pairs at 3.69 Å and 3/5 at 3.84 Å) lies 60 meV per Co higher. An order that turns over less often, as with two layers up and two down, or unevenly, as with one spin in four, lies closer to parallel spins, at +53 meV per Co in the rougher runs, but isn't counted as the best other state. The list leaves out further states, from +92 up."]}}